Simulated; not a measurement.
{"formula": "Ga2Ti7O6", "space_group": "C2/m", "property": "pair of antisites", "of": {"defect": "Ga and Ti on each other's sites", "charge": 0}, "method": {"name": "r²SCAN supercell, relaxed in a fixed cell", "program": "dft", "known_error": "It wasn't checked against measurement; in seven tests a larger cell changed it by up to 0.34 eV, and may change it by more where the two atoms aren't neighbours or leave their sites."}, "notes": ["Two nearby atoms of unlike elements, from among Ga and Ti, were exchanged in a supercell of 60 atoms that repeats every 9.3 Å, and all atoms were relaxed in the fixed cell.", "An element's sites are numbered in the order in which the structure lists them."], "structure": {"cell": {"a": 17.243, "b": 2.964, "c": 7.213, "beta": 105.86}, "sites": [["Ga", "4i", 0.0619, 0, 0.6874], ["Ti", "2a", 0, 0, 0], ["Ti", "4i", 0.2101, 0, 0.6541], ["Ti", "4i", 0.3385, 0, 0.0394], ["Ti", "4i", 0.4259, 0, 0.6194], ["O", "4i", 0.2343, 0, 0.1475], ["O", "4i", 0.3108, 0, 0.5414], ["O", "4i", 0.4193, 0, 0.8831]], "relaxed_in": "r²SCAN", "starting_structure": "a calculated one from the Open Quantum Materials Database"}, "values": {"energy_to_exchange_two_nearby_atoms_eV": 3.84}, "ground_state": {"method": "r²SCAN", "program": "dft", "energy_above_hull_meV_per_atom": 0, "magnetic_order": "none"}, "notes_on_the_results": {"notes": ["The cheapest pair is Ga–Ti4 (2.70 Å), whose exchange takes 3.84 eV.", "The mean distance to the atoms that were nearest to each site goes from 2.70 to 2.70 Å with Ti on Ga's site (7 Ti and 1 Ga) and from 1.92 to 1.99 Å with Ga on Ti4's site (2 O).", "A learned potential (PET-OMat) gave DFT its first guesses, and found no other low minimum by pushing the atoms around this pair, leaving aside any in which it goes back. Also relaxed: Ga–Ti4 (2.72 Å), 0.10 eV higher; Ga–Ti3 (2.68 Å), 0.50 eV higher; Ga–Ti2 (2.63 Å), 0.67 eV higher. A further pair was relaxed only with that potential, which puts Ga–Ti1 (2.75 Å) higher, though it can misrank them."]}, "run_times": {"this_property": ["The learned potential PET-OMat, relaxations of a supercell with an antisite pair (60 atoms, 5 defect positions): 35 s on 16 vCPUs (AMD EPYC).", "r²SCAN relaxation in a fixed cell, 5 runs (60 atoms, 3×3×3 k-mesh): from 63 s to 1.8 min (both of those: 7 steps) on 16 vCPUs, summing to 6.8 min.", "r²SCAN single point, 11 runs: from 53 s (15 atoms, 840 k-points) to 7.4 min (60 atoms, 3×3×3 k-mesh, spin-polarised) on 16 vCPUs, summing to 44 min.", "r²SCAN single point (15 atoms, 108 k-points): 9 s on 4 vCPUs (AMD EPYC).", "Together these used 14 vCPU-hours.", "Its runs, timed or not, include those on the perfect crystal."]}}